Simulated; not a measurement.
{"step": "N–H + H′₂ → N–H′ + HH′", "site": "a dangling bond on N, backed by three Ga", "place": "1.0 Å into the Al₀.₂₅Ga₀.₇₅N from interface 2, the N face, (000-1), of Al₀.₂₅Ga₀.₇₅N under SiO₂", "stack": "SiO₂ on the polar faces of Al₀.₂₅Ga₀.₇₅N", "series": ["the step X–H + H′₂ → X–H′ + HH′ (X is the site's own atom), at the dangling bonds in a stack of SiO₂ on the polar faces of Al₀.₂₅Ga₀.₇₅N"], "model": "The clean cell has 266 atoms and is 11.5 × 11.5 Å in the plane. It repeats 12 Å of Al₀.₂₅Ga₀.₇₅N and 13 Å of amorphous SiO₂, with no vacuum. In the plane the Al₀.₂₅Ga₀.₇₅N has r²SCAN's lattice constant of GaN (a = 3.184 Å). About a quarter of each plane's cations are Al, at random, but its band edges are an ordered alloy's. The film is one small, fully bonded network of about 2.3 g/cm³, which stands in for the glass. Interface 1 has nine Ga–O and three Al–O bonds to the film. Interface 2 has seven N–Si and four N–Ga bonds to the film, with four Ga atoms in the film beside it. Both faces' bonding was chosen by counting electrons, to fill every bond and to offset the crystal's polarisation. The cell has one threefold Al atom and three threefold O atoms. The cell began with the bonds of a model of SiO₂ on the polar faces of GaN. That is one of 48 networks that were annealed by switching bonds under a model of springs, with six H atoms on chosen sorts of site. The learned potential PET-MAD relaxed the lowest, and r²SCAN chose among eight for a low energy, a clean gap, a small field in the channel and a usual density. The cell was aged until 47 anneals and pushes with PET-MAD proposed nothing that r²SCAN put 0.01 eV lower. r²SCAN then relaxed its atoms and its period. A real interface has many local structures, and this is only one.", "method": "Plane-wave PAW DFT in our DFT code, with waves that fade out about a cutoff of 510 eV and end at 561, the one k-point (¼, ¼, ¼) and 0.01 eV of Gaussian smearing. A model of springs sketched routes for this step, with its possible partners and the sides from which they meet. PET-MAD and another learned potential followed those, and proposed 2 routes. The meta-GGA r²SCAN took a single point at each one's top, and relaxed the ends of each, with all atoms free in a fixed lattice. It ran a climbing-image nudged elastic band of five inner images on 2 of them, and the one with about the lowest top is given, with a preference for the named bonds and for low ends. The screened hybrid HSE06 then relaxed that route's ends and band again. The values in the double range-separated hybrid HISS are single points on HSE06's structures. The values in r²SCAN+rVV10 and the GGA RPBE are single points on r²SCAN's structures. The periodic images of each stage's fitted dipole are removed by this study's own model of layered dielectrics. Every functional's start, top and end were solved with a search for lower electronic states. This is one step at one site of one model, and another mechanism can be lower. The energies have no vibrations, tunnelling or temperature.", "known_errors": "Against 10 measured activation energies of H₂'s reaction with dangling bonds and of the H's loss, with zero-point terms, HSE06 was 0.35 eV off on average (16% of their size). That missed our marks, but beat predicting no change between like cases. The others' mean misses were: HISS 0.36 eV (17%), r²SCAN 0.39 eV (18%). At the Si and Ge of a channel, its barriers counted from H₂ in the gas were on average 0.33 eV too low (21%), and its energies to free an H atom 0.48 eV too high (18%). Some of the measured barriers count from H₂ dissolved in the oxide, which could move that first error by 0.1 eV (6%) either way. Those are all in Si, SiGe, SiC or SiO₂, and no other material's, passivant's or step's energy was checked. In 162 cases drawn at random, a wider search from another seed found a top over 0.1 eV lower in r²SCAN for 11, by up to 1.05 eV (65% of its barrier). In 124 cases, VASP's r²SCAN barrier on the same structures differed by 0.01 eV on average (0.9%).", "conventions": "The reaction energy is the end's less the start's. Each is this route's own local minimum, with the reactants or the products side by side, and their lowest form can lie well under it. Atoms keep their numbers in the clean stack, but for added ones and the site's own H, which follow those, and z runs across the layers. Each near atom is given in one periodic image, so a bond may cross the cell's edge. An IAO charge is an atom's charge in our DFT code's intrinsic atomic orbitals.", "bonds_in_HSE06": {"broken": ["N4–H267", "H268–H269"], "formed": ["N4–H268", "H267–H269"]}, "barrier_eV": {"HSE06": 3.46, "HISS": 3.64, "r²SCAN": 3.41, "r²SCAN+rVV10": 3.38, "RPBE": 3.52}, "reverse_barrier_eV": {"HSE06": 3.46, "HISS": 3.64, "r²SCAN": 3.41, "r²SCAN+rVV10": 3.38, "RPBE": 3.52}, "reaction_energy_eV": {"HSE06": 0.0, "HISS": 0.0, "r²SCAN": 0.0, "r²SCAN+rVV10": 0.0, "RPBE": 0.0}, "eV over the neutral passivated site alone and H₂ in the gas": {"start": {"HSE06": 0.01, "HISS": 0.0, "r²SCAN": -0.03, "r²SCAN+rVV10": -0.12, "RPBE": 0.11}, "top": {"HSE06": 3.47, "HISS": 3.64, "r²SCAN": 3.38, "r²SCAN+rVV10": 3.27, "RPBE": 3.63}, "end": {"HSE06": 0.01, "HISS": 0.0, "r²SCAN": -0.03, "r²SCAN+rVV10": -0.12, "RPBE": 0.11}}, "agreement_of_the_functionals": {"spread_of_the_barrier": "0.26 eV, or 8% of HSE06's barrier", "all_give_the_reaction_energy_one_sign": true}, "paths": {"HSE06": {"distance_along_it_angstrom": [0.0, 3.5, 6.27, 8.95, 11.23, 14.83, 17.21], "uncorrected_energy_eV": [0.0, 0.24, 0.76, 3.46, 0.77, 0.16, 0.0], "lengths_angstrom": {"N4–H267": [1.02, 1.02, 1.02, 2.4, 3.18, 5.93, 7.27], "N4–H268": [7.28, 5.21, 2.94, 1.48, 1.02, 1.02, 1.02], "H267–H269": [7.06, 4.37, 2.87, 1.12, 0.73, 0.74, 0.74], "H268–H269": [0.74, 0.74, 0.74, 0.89, 3.05, 5.27, 7.06]}}, "r²SCAN": {"distance_along_it_angstrom": [0.0, 3.15, 6.65, 9.09, 11.65, 15.27, 17.24], "uncorrected_energy_eV": [0.0, 0.18, 0.73, 3.41, 0.67, 0.12, 0.0], "lengths_angstrom": {"N4–H267": [1.02, 1.02, 1.02, 2.42, 3.54, 5.86, 7.3], "N4–H268": [7.31, 5.6, 2.72, 1.53, 1.02, 1.02, 1.02], "H267–H269": [7.12, 4.59, 2.74, 1.1, 0.74, 0.74, 0.74], "H268–H269": [0.74, 0.74, 0.74, 0.87, 3.25, 5.84, 7.12]}}}, "hydrogen's_vibrations_in_r²SCAN": {"moving_atoms_with_all_others_held": ["H267", "H268", "H269"], "harmonic_modes_per_cm": {"start": [110, 156, 200, 245, 296, 954, 1033, 3326, 4405], "top": ["835i", 621, 936, 1220, 1340, 1375, 1639, 1745, 2704], "end": [110, 157, 200, 244, 296, 955, 1033, 3325, 4405]}, "zero_point_energy_to_add_eV": {"barrier": {"H": 0.053, "D": 0.037}, "reverse_barrier": {"H": 0.053, "D": 0.037}, "reaction_energy": {"H": 0.0, "D": 0.0}}}, "rates": {"about": "Estimates as (kT/h) exp(−barrier/kT), with any zero-point term above, and with no entropy or tunnelling. They are for atoms that already lie as at that end, so the supply of a reactant isn't in them. A barrier under 0.15 eV has none, nor has a path with no top between its ends, or an end that is held or that lies over a dip. The isotope ratio is from the harmonic partition functions of the modes above. An error of 0.1 eV is a factor of 18 at 125 °C, and of 6 at 400 °C.", "forward at 125 °C": {"log10_per_second": {"HSE06": -31.5, "HISS": -33.8, "r²SCAN": -30.9, "r²SCAN+rVV10": -30.5, "RPBE": -32.3}, "spread_in_decades": 3.3, "rate_over_that_with_D_for_every_moving_H": 1.9}, "forward at 400 °C": {"log10_per_second": {"HSE06": -13.2, "HISS": -14.5, "r²SCAN": -12.8, "r²SCAN+rVV10": -12.6, "RPBE": -13.6}, "spread_in_decades": 1.9, "rate_over_that_with_D_for_every_moving_H": 2.1}, "reverse at 125 °C": {"log10_per_second": {"HSE06": -31.5, "HISS": -33.8, "r²SCAN": -30.9, "r²SCAN+rVV10": -30.5, "RPBE": -32.3}, "spread_in_decades": 3.3, "rate_over_that_with_D_for_every_moving_H": 1.9}, "reverse at 400 °C": {"log10_per_second": {"HSE06": -13.2, "HISS": -14.5, "r²SCAN": -12.8, "r²SCAN+rVV10": -12.6, "RPBE": -13.6}, "spread_in_decades": 1.9, "rate_over_that_with_D_for_every_moving_H": 2.1}}, "electrons_in_HSE06": {"gap of Al₀.₂₅Ga₀.₇₅N, eV": 3.72, "start": {"iao_charges": {"H267": 0.31, "H268": 0.0, "H269": 0.0, "N4": -0.83}}, "top": {"iao_charges": {"H267": 0.34, "H268": 0.16, "H269": -0.11, "N4": -0.92}, "localised orbitals over the valence edge of Al₀.₂₅Ga₀.₇₅N": [{"eV": 0.62, "spin": "both", "filling": 1.0, "largest_shares": {"N4": 0.4, "H269": 0.12, "H268": 0.07}}]}, "end": {"iao_charges": {"H267": 0.0, "H268": 0.31, "H269": 0.0, "N4": -0.83}}}, "ends_in_HSE06": {"start": [{"atom": "H267", "bonds_angstrom": {"N4": 1.017}}, {"atom": "H268", "bonds_angstrom": {"H269": 0.744}}, {"atom": "H269", "bonds_angstrom": {"H268": 0.744}}, {"atom": "N4", "bonds_angstrom": {"H267": 1.017, "Ga18": 1.916, "Ga20": 1.917, "Ga17": 1.921}, "bond_angles_degrees": [100.9, 103.8, 106.7, 111.9, 114.5, 117.0]}], "end": [{"atom": "H267", "bonds_angstrom": {"H269": 0.744}}, {"atom": "H268", "bonds_angstrom": {"N4": 1.017}}, {"atom": "H269", "bonds_angstrom": {"H267": 0.744}}, {"atom": "N4", "bonds_angstrom": {"H268": 1.017, "Ga18": 1.916, "Ga20": 1.917, "Ga17": 1.921}, "bond_angles_degrees": [100.9, 103.8, 106.7, 111.9, 114.5, 117.0]}]}, "near_atoms_in_HSE06_angstrom": {"start": {"H269": [-3.77, 0.47, -3.85], "H268": [-3.86, 0.59, -3.12], "H267": [1.28, -0.73, 0.93], "O213": [0.31, -2.17, -0.21], "O170": [1.54, 1.37, -0.71], "N4": [1.19, -0.76, 1.94], "Ga18": [-0.16, 0.52, 2.42], "Si186": [1.42, -1.67, -1.35], "N5": [0.35, 2.26, 1.71], "O171": [2.61, -0.89, -0.57], "Ga169": [3.2, 0.88, -0.22], "Ga17": [0.8, -2.61, 2.3], "Ga20": [2.96, -0.28, 2.49], "N8": [3.29, 1.44, 1.74], "O163": [-3.83, 1.46, -0.64], "N33": [-0.14, 0.55, 4.35], "H173": [4.24, -1.58, 0.84], "O252": [-1.71, -1.67, -3.99], "N32": [0.78, -2.6, 4.27], "Ga49": [1.17, -0.8, 4.93], "N35": [2.96, -0.25, 4.4], "O258": [-2.0, 2.7, -4.98], "O220": [-4.68, 0.21, -6.39]}, "top, those over 0.1 Å from the start": {"H269": [0.0, 0.0, 0.0], "H268": [0.54, -0.29, 0.64], "H267": [-0.02, -1.1, -0.16], "O213": [0.21, -2.13, -0.4], "O170": [1.58, 1.52, -0.82], "Si186": [1.54, -1.67, -1.52], "O171": [2.65, -0.84, -0.73], "Ga20": [2.86, -0.29, 2.41]}, "end, those over 0.1 Å from the start": {"H268": [1.28, -0.73, 0.92], "H267": [-3.86, 0.58, -3.14]}}, "other_routes_in_r²SCAN": ["Its top lies 1.09 eV under the given one's, and in it O171–H267 also breaks and N4–H267 doesn't change as named."], "run_times": ["r²SCAN relaxation in our DFT code (266 atoms): 43 s on 16 vCPUs (AMD EPYC).", "r²SCAN single point with a search for lower states in our DFT code, 4 runs (266 to 268 atoms): 146 to 575 s each on 16 vCPUs (AMD EPYC, Intel Xeon).", "sketches of the reaction's routes from a model of springs: 5 s on 2 vCPUs (AMD EPYC).", "searches for saddles and their ends with a learned potential, and not DFT (268 atoms): 140 s on one shared H100.", "r²SCAN single point in our DFT code, 2 runs (268 atoms): 65 to 92 s each on 16 vCPUs (AMD EPYC, Intel Xeon).", "r²SCAN relaxation of a reaction's end in our DFT code, 4 runs (268 atoms): 154 to 647 s each on 16 vCPUs (AMD EPYC, Intel Xeon).", "search of the reaction's routes with the learned potential PET-MAD (268 atoms): 1,350 s on 16 vCPUs (AMD EPYC).", "r²SCAN elastic band in our DFT code, 2 runs (268 atoms): 1,846 to 7,448 s each on 16 vCPUs (AMD EPYC, Intel Xeon).", "HSE06 relaxation in our DFT code (266 atoms): 25 s on one H100.", "HSE06 single point with a search for lower states in our DFT code (266 atoms): 35 s on one H200.", "HSE06 relaxation of a reaction's end in our DFT code, 2 runs (268 atoms): 459 to 492 s each on 16 vCPUs (AMD EPYC, Intel Xeon).", "HSE06 elastic band in our DFT code (268 atoms): 159 s on one H100.", "HSE06 single point with a search for lower states in our DFT code, 3 runs (268 atoms): 37 to 38 s each on one H100.", "HISS single point with a search for lower states in our DFT code, 4 runs (266 to 268 atoms): 52 to 73 s each on one H100.", "RPBE single point with a search for lower states in our DFT code, 4 runs (266 to 268 atoms): 110 to 190 s each on 16 vCPUs (AMD EPYC, Intel Xeon).", "r²SCAN+rVV10 single point with a search for lower states in our DFT code, 4 runs (266 to 268 atoms): 160 to 701 s each on 16 vCPUs (AMD EPYC, Intel Xeon).", "r²SCAN displacements of hydrogen in our DFT code, 3 runs (268 atoms): 647 to 1,011 s each on 16 vCPUs (AMD EPYC, Intel Xeon)."]}